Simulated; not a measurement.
{"material": "amorphous Hf₅₂Lu₃₅Al₁₃ oxide", "family": "amorphous high-κ oxides", "design": {"base": "Hf", "second": "Al", "second_percent": 13, "third": "Lu", "third_percent": 35, "fourth": null, "fourth_percent": 0, "nitrogen": 0}, "nominal_atomic_percent": {"Al": 4.71, "Hf": 18.84, "Lu": 12.68, "O": 63.77}, "method": "One cell of this glass, which learned potentials quenched from the melt and DFT then relaxed. One cell's values scatter about the glass's. Springs kept the hot anions from pairing. So fast a quench leaves more disorder than a real glass has, and the composition may really crystallise or unmix. VASP then calculated the cells in r²SCAN+rVV10 at one k-point, without spin. A cell counts as relaxed if no force is over 0.15 eV/Å. A learned potential proposes how the ions follow a strain or a field, and directions in which it slides are pinned. That can leave one cell's modulus a fifth too high. The moduli are Voigt's averages, an upper bound. Neighbours are counted within 1.32 times the cation's usual distance to its three nearest anions, and their means are over the cations. The mean bond length averages each kind of bond's median. The formation energy is from the elements' crystals and molecules, whose runs had their own cutoff and k-meshes, with no correction. The electrons' responses are plain r²SCAN's. The spectrum is of independent electrons on a finer mesh, with the empty bands raised by HSE06's shift. Tauc's line is fitted where α is 30,000 to 200,000 per cm, and no gap is given where it ends well below the cells' lowest transitions. The index is at 633 nm, from ε∞ in a finite field, with that spectrum's dispersion.", "check_against_measurements": {"summary": "Against measurements on dense films and bulk glasses of oxides and oxynitrides, this method's mean error, and its root-mean-square error in a change, were: density 1% low and 5% (45 cases); Young's modulus 18% low and 21% (29 cases); index 1% high and 3% (34 cases); dielectric constant κ 3% low and 37% (76 cases); Tauc gap 13% low and 23% (31 cases, and 1 with no value). Over amorphous materials of all sorts, they were 1% high and 2% for 50 bond lengths, and 1% high and 13% for 53 coordination numbers. No formation energy or thermal conductivity was compared.", "properties": {"density": {"bar": "met", "least_change_taken_as_resolved": "12%"}, "Young's modulus": {"bar": "missed, with an error in a change of 21% (23% among films), against a bar of 11% and 64% for predicting no change", "least_change_taken_as_resolved": "26%"}, "refractive index": {"bar": "missed, with an error in a change of 4.1% among films, against a bar of 3.5% and 19% for predicting no change", "least_change_taken_as_resolved": "7%"}, "dielectric constant κ": {"bar": "missed, with an error in a change of 37% (45% among films), against a bar of 15% and 90% for predicting no change", "least_change_taken_as_resolved": "57%"}, "Tauc gap": {"bar": "missed, with an error in a change of 23%, against a bar of 9% and 39% for predicting no change", "least_change_taken_as_resolved": "26%"}, "mean bond length": {"bar": "missed, with an error in a change of 2.7% among films, against a bar of 2% and 22% for predicting no change", "least_change_taken_as_resolved": "4%"}, "mean coordination number": {"bar": "missed, with an error in a change of 13% (15% among films), against a bar of 10% and 69% for predicting no change", "least_change_taken_as_resolved": "17%"}}}, "atoms_in_the_cell": {"Al": 5, "Hf": 19, "Lu": 13, "O": 65}, "density_g_per_cm3": 8.611, "youngs_modulus_gpa": 138.944, "mean_coordination": 6.027, "mean_bond_length_angstrom": 2.114, "formation_energy_ev_per_atom": -3.704, "static_dielectric_constant": 15.329, "refractive_index": 1.984, "tauc_gap_ev": 5.779, "bulk_modulus_gpa": 115.228, "shear_modulus_gpa": 53.48, "electronic_dielectric_constant": 3.833, "hse06_gap_between_levels_at_gamma_ev": 5.46, "failures": [], "structure_from_the_learned_potential": {"cubic_cell_side_angstrom": 11.039, "positions_angstrom": {"Al": [[4.543, 10.443, 7.669], [3.756, 9.95, 0.54], [6.865, 10.516, 9.492], [6.159, 10.962, 1.254], [10.686, 4.467, 5.574]], "Hf": [[9.877, 3.836, 8.461], [4.235, 7.831, 9.056], [9.144, 0.407, 2.892], [2.37, 4.316, 10.668], [6.48, 8.182, 5.871], [3.65, 8.255, 3.705], [6.383, 1.976, 3.832], [0.511, 1.107, 10.702], [7.422, 0.261, 6.397], [3.487, 1.785, 1.445], [0.732, 6.473, 8.564], [2.708, 2.377, 7.886], [3.959, 5.775, 6.476], [8.304, 2.49, 0.343], [2.565, 2.901, 4.619], [1.168, 5.555, 3.261], [4.832, 4.904, 3.19], [10.209, 7.985, 3.038], [11.026, 1.098, 6.046]], "Lu": [[8.327, 5.178, 2.945], [1.429, 10.593, 2.913], [7.061, 4.408, 5.859], [10.155, 5.92, 0.36], [5.481, 5.127, 0.084], [9.649, 7.176, 5.934], [9.198, 9.776, 0.282], [2.326, 7.358, 0.84], [1.685, 8.841, 6.256], [7.298, 5.927, 8.539], [9.929, 9.856, 8.081], [5.917, 2.718, 8.461], [6.86, 8.07, 2.172]], "O": [[7.25, 0.459, 10.959], [7.887, 1.972, 2.331], [5.333, 0.918, 2.498], [9.263, 5.608, 9.45], [0.679, 3.676, 4.278], [3.011, 9.263, 2.015], [7.65, 6.568, 6.573], [5.909, 6.806, 9.861], [1.23, 1.686, 8.934], [5.478, 9.328, 1.034], [0.582, 7.209, 10.394], [9.293, 0.607, 6.999], [0.263, 6.114, 4.966], [1.981, 1.63, 6.06], [3.167, 8.753, 10.463], [6.885, 0.77, 8.303], [2.443, 1.482, 3.129], [5.208, 7.378, 7.225], [8.24, 9.432, 9.441], [10.747, 0.722, 4.105], [10.943, 8.006, 7.545], [8.987, 7.735, 1.106], [0.837, 4.542, 9.387], [3.259, 9.272, 7.668], [6.731, 3.953, 3.676], [7.754, 10.144, 2.041], [5.56, 4.713, 7.536], [4.524, 2.924, 4.035], [6.363, 5.878, 1.92], [10.75, 10.457, 9.986], [1.369, 5.306, 1.165], [6.681, 3.424, 10.39], [2.677, 6.632, 8.027], [2.929, 4.823, 3.947], [3.846, 6.661, 2.432], [1.986, 0.165, 0.792], [4.495, 0.502, 0.244], [0.606, 10.535, 6.944], [3.519, 6.02, 10.583], [5.379, 5.74, 4.991], [3.046, 7.23, 5.333], [8.83, 4.26, 1.041], [7.737, 0.462, 4.4], [8.138, 9.219, 6.43], [4.192, 3.789, 1.326], [4.246, 1.152, 7.824], [7.969, 3.851, 7.859], [10.636, 8.724, 4.809], [9.019, 4.678, 4.967], [1.833, 2.623, 0.515], [5.695, 10.105, 6.334], [10.281, 5.916, 2.542], [10.628, 3.01, 6.709], [2.975, 3.962, 6.529], [10.457, 9.838, 2.211], [5.646, 8.452, 4.01], [5.375, 9.671, 9.077], [3.73, 3.4, 9.367], [8.331, 7.366, 3.83], [10.569, 5.42, 7.203], [1.207, 7.575, 2.774], [2.514, 9.743, 4.529], [9.875, 1.035, 1.034], [9.8, 2.5, 9.985], [6.58, 2.188, 5.937]]}}, "structure_relaxed_by_dft": {"cubic_cell_side_angstrom": 10.967, "positions_angstrom": {"Al": [[4.488, 10.313, 7.57], [3.725, 9.952, 0.441], [6.786, 10.399, 9.436], [6.117, 10.922, 1.227], [10.711, 4.468, 5.484]], "Hf": [[9.893, 3.739, 8.359], [4.187, 7.722, 8.964], [9.086, 0.422, 2.871], [2.361, 4.295, 10.653], [6.413, 8.028, 5.785], [3.614, 8.297, 3.662], [6.33, 1.951, 3.814], [0.461, 1.134, 10.622], [7.355, 0.188, 6.343], [3.446, 1.776, 1.421], [0.692, 6.417, 8.531], [2.672, 2.315, 7.87], [3.888, 5.691, 6.348], [8.237, 2.479, 0.331], [2.553, 2.871, 4.634], [1.408, 5.702, 3.307], [4.817, 4.887, 3.236], [10.135, 7.955, 3.028], [0.004, 1.035, 6.013]], "Lu": [[8.31, 5.209, 2.937], [1.404, 10.537, 2.871], [7.052, 4.363, 5.839], [10.184, 5.808, 0.397], [5.417, 5.08, 0.086], [9.561, 7.104, 5.889], [9.126, 9.688, 0.276], [2.269, 7.396, 0.786], [1.626, 8.712, 6.193], [7.307, 5.81, 8.546], [9.839, 9.766, 8.034], [5.847, 2.654, 8.376], [6.806, 8.041, 2.113]], "O": [[7.234, 0.462, 10.866], [7.792, 1.952, 2.295], [5.259, 0.893, 2.491], [9.311, 5.551, 9.358], [0.786, 3.756, 4.162], [3.056, 9.246, 1.947], [7.607, 6.482, 6.591], [5.887, 6.741, 9.799], [1.066, 1.75, 8.813], [5.459, 9.29, 0.933], [0.559, 7.218, 10.352], [9.225, 0.595, 6.945], [0.382, 6.158, 4.975], [1.998, 1.56, 6.024], [3.124, 8.739, 10.323], [6.835, 0.709, 8.24], [2.429, 1.488, 3.108], [5.119, 7.292, 7.137], [8.148, 9.302, 9.389], [10.704, 0.732, 4.063], [10.823, 7.924, 7.508], [8.904, 7.632, 1.142], [0.804, 4.521, 9.418], [3.199, 9.159, 7.596], [6.717, 3.928, 3.657], [7.691, 10.095, 2.025], [5.496, 4.642, 7.446], [4.498, 2.925, 4.0], [6.234, 5.874, 1.932], [10.677, 10.387, 9.937], [1.391, 5.308, 1.21], [6.65, 3.435, 10.297], [2.616, 6.532, 7.912], [3.051, 4.874, 4.309], [3.555, 6.525, 2.534], [2.029, 0.177, 0.725], [4.521, 0.563, 0.187], [0.621, 10.434, 6.959], [3.48, 6.034, 10.483], [5.47, 5.806, 4.958], [3.027, 7.232, 5.251], [8.766, 4.248, 1.051], [7.704, 0.462, 4.37], [8.064, 9.105, 6.392], [4.084, 3.802, 1.356], [4.205, 1.085, 7.783], [7.965, 3.76, 7.811], [10.53, 8.721, 4.794], [9.027, 4.718, 4.941], [1.752, 2.611, 0.531], [5.629, 9.976, 6.234], [10.323, 5.914, 2.601], [10.601, 2.977, 6.565], [2.904, 3.878, 6.594], [10.366, 9.792, 2.175], [5.599, 8.411, 3.917], [5.321, 9.555, 8.978], [3.702, 3.321, 9.378], [8.238, 7.335, 3.848], [10.569, 5.338, 7.139], [1.206, 7.705, 2.766], [2.488, 9.739, 4.509], [9.816, 1.066, 1.035], [9.73, 2.476, 9.934], [6.503, 2.142, 5.911]]}}, "run_times": ["melt and quench on the learned potential PET-MAD-S 1.6 (with VASP's single points, to correct its pressure), 5 runs (102 atoms): 9,421 to 22,296 s each on 4 vCPUs (AMD EPYC).", "r²SCAN+rVV10 relaxation in VASP, 6 runs (97 to 102 atoms): 1,246 to 6,004 s each on 16 vCPUs (AMD EPYC, Intel Xeon).", "r²SCAN response to a field in VASP, 4 runs (97 to 102 atoms): 1,872 to 3,691 s each on 16 vCPUs (AMD EPYC, Intel Xeon).", "r²SCAN+rVV10 force constants in VASP, 4 runs (97 to 102 atoms): 926 to 1,792 s each on 16 vCPUs (AMD EPYC, Intel Xeon).", "r²SCAN+rVV10 elastic constants in VASP, 6 runs (97 to 102 atoms): 1,351 to 2,890 s each on 16 vCPUs (AMD EPYC, Intel Xeon).", "HSE06 levels in VASP, 4 runs (97 to 102 atoms): 442 to 764 s each on 16 vCPUs (AMD EPYC).", "r²SCAN optical spectrum in VASP, 4 runs (97 to 102 atoms): 1,281 to 2,428 s each on 16 vCPUs (AMD EPYC, Intel Xeon).", "melt and quench on the learned potential PET-MAD-S 1.6 (97 atoms): 11,034 s on 4 vCPUs (AMD EPYC)."]}